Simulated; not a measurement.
{"film": "Ru", "face": "Ru(0001)", "precursor": "RuH2(PF3)4", "co_reactants": ["O2", "NH3"], "about": "A calculated cycle of thermal atomic layer deposition (ALD), in growth on one face of the film itself, so it says nothing of nucleation on another material. Its values are calculated, and use a measurement only where they say so. The precursor and the process may never have been tried, and volatility wasn't calculated. * marks an adsorbed species, (g) a gas and (s) a solid. Formulas show which atoms are joined, and no multiple bonds.", "caveat": "In rev-vdW-DF2's tests of this slab with Cl, CO and an adatom, a finer k-mesh than the energies' moved an energy of adsorption by up to 0.01 eV (0.5%), a wider cell (where the site was the same) by 0.01 eV (0.6%), and more held layers by 0.07 eV (3.3%), where the percentages are of those energies' mean size.", "series": ["Thermal ALD on Ru(0001) with O2 and then NH3, in which the metal's precursor changes", "Thermal ALD on Ru(0001) from RuH2(PF3)4, in which the co-reactant changes", "Thermal ALD from RuH2(PF3)4 and O2 and then NH3, in which the film or its face changes"], "conditions": "RuH2(PF3)4 at 10 Pa for 2 s, then O2 at 100 Pa for 10 s, then NH3 at 100 Pa for 10 s, each followed by 5 s in vacuum.", "method": {"slab": "The slab was cut from the crystal at rev-vdW-DF2's lattice (a = 2.711, c = 4.276 Å), and is 6.4 Å thick, with its lowest 50% of atoms held.", "dft": "Plane-wave PAW DFT in our DFT code. Each adsorbed fragment and each step was calculated alone on a slab about 11 to 14 Å wide. Learned potentials proposed poses and paths, and rev-vdW-DF2 gave the structures and the adsorbates' harmonic vibrations. r²SCAN+rVV10, optB88-vdW and RPBE are single points on those. optB88-vdW is close kin to rev-vdW-DF2, so their agreement shows little. RPBE has no dispersion, and can leave a molecule unbound on those structures, which acts as a false barrier to its landing, so its kinetics means little for bulky precursors.", "network": "The steps were listed by rule: the loss of each ligand, the scissions of small fragments, chosen transfers of H and of ligands, and the ways to volatile products. A step outside that list may be faster. A metal complex or silane that any of our cycles doses is taken only in the pose in which it lands, even where a step makes it on the face. Some have a form that is lower by 0.2 to about 2 eV, so such a step can be far too slow.", "rates": "Harmonic transition-state theory, on the adsorbates' own modes less a saddle's lowest, with those under 50 cm⁻¹ raised to that, and ideal gases with their full entropy. There's no tunnelling, and equivalent paths count once. Diffusion and a molecule's landing in its adsorbed state are assumed to have no barrier. An atom joins or leaves a solid, with no barrier, as a bare adatom. On a flat face a lone one usually lies well above the solid, so the last ligand may leave more easily at a real step or island. A metal atom can also do so with one of the face's O, as at a kink, and in a further run with one halogen. Either can give etching, which may or may not be real. Where DFT's layers of a compound film's own elements, or of Al or Zn, gather into islands, atoms also pass straight between those and the solids, which can speed etching as well as growth, though a step's values are a lone adatom's. Other atoms first have to leave theirs.", "simulation": "Our own mean-field rate equations, with 15 sites a nm² and nothing fitted to measurements, ran from the clean face for up to 100 cycles. Residues can go on building up for thousands, so even a growth that isn't marked as still changing may later fall, or stop. By-products never return, one with a metal, Si or B but no C or H leaves no faster than its vapour pressure in that functional allows (where it isn't also a reactant, and the calculated solids and 100 Pa of O2 can make it up; RPBE's is often many powers of ten above the others', and can give false etching), and the face keeps its structure. In a cycle, residues stay on top and block the face, and a solid that their chemical potentials favour is only noted. The precursor was also run by itself, on the steps that all its cycles on this face share, and once more with its metal's carbides, nitrides, oxides and phosphides free to grow and one atomic layer of the film within reach. Any carbon of its own can also become graphite, with no barrier, in a third such run, and in no other. In those three its own O, and its N except on a nitride, are crowded as its other fragments are. No other solid has a surface of its own, so the model can miss the growth of an oxide that ends a real window. The cycles ended sooner only where they repeated exactly, or were very slow to integrate. Any others are marked as still changing if their deposit varied by over 5% plus 0.005 atoms a nm² in the last 30, unless they swing. A swing's mean can depend on the time steps. Bare foreign adatoms that are under 1e-20 a site name no solid, unless the face also holds islands of them, or bare carbon chains.", "crowding": "A fragment's binding weakens as in DFT's layers of it, or of one with the same two or more atoms other than H, and steeply beyond the densest, which a small cell can make too sharp for a large ligand. Any other, and NH3, is raised by the layer's spreading pressure times its van der Waals footprint, and if it's volatile by at most its binding. Any attraction in DFT's layers is left out, unless single atoms gather into islands. A gas with a calculated vapour pressure counts as volatile above 1e-4 Pa, a sharp switch that can itself start or stop the growth. Only this cycle's own layers lend their curves, so another cycle on this face may crowd the same fragment differently. A molecule that may lie on top of the layer takes almost no room, so one that evaporates slowly can pile up past a layer. A metal complex's saddle is raised as its reactants are, and any other by the mean of its two sides. There are no hydrogen bonds between unlike species, so NH3 and H2O are hindered too much. In 5678 of our rev-vdW-DF2 calculations of a fragment or a saddle in a layer of another, made after this rule was chosen, the mean rise was 0.52 eV, and 0.80 eV by this rule, whose mean error was 0.50 eV (77% of the rises' mean size). 40% of those layers were of O, CO, Cl or F, and 75% on pure metals. A full layer can jam, since a step's products need their whole size in it, which can give a false lack of growth. Growth can be very sensitive to those sizes: making one residue 7% smaller cut one cycle's a hundredfold, and giving fragments that differ only in H their own sizes, in place of one, moved some onsets by over 200 K, in several functionals alike. The model also assumes that H crowds only H, that bare metal atoms crowd only each other, that a co-reactant's own O, N, halogen, Si, B, Al or Zn species crowd only each other (but for O beside a halide or oxide precursor), and that all the rest crowd each other. In DFT's layers those groups do crowd each other. The assumption stands in for a real layer's defects and for reactions on top of it, so the groups' amounts can add up to more than a real face holds. One further run has a single group."}, "checks_against_measurements": ["This model missed our pass mark against published processes (70% of each outcome right, and temperatures within 50 K, better than guessing their median and 75% in order). So did an earlier version, whose cases guided its changes. It ran at its own doses, on flat faces, and is fitted to no case, but wasn't built blind to any. Growth counted, self-limited or not, at any temperature that the paper tried, unless one foreign solid stayed favoured. The figures are rev-vdW-DF2's. Its new cases are too few for a pass. Of 6 processes that grew the metal, it grew it in 3, but all of those are just old cases with one more dose. In 6 that grew an oxide or a nitride, it grew no metal, but nothing else either. For 7 precursors, its temperatures of decomposition were a mean 219 K from the published ones (42% of the absolute temperature; +162 K with its sign), or 120 K (23%; +40 K) if their carbon can become graphite, against 85 K for guessing their median. Many of the published ones are only upper bounds, and one is disputed. On the old cases, which are no test of the changes, it grew the metal in 19 of the 24 that did (RPBE in 4, and rev-vdW-DF2 in 2 if every adsorbate crowds every other), and wrongly in 3 of the 11 that didn't. It was off by 78 K (16%; +58 K) in 18 lowest reported temperatures of growth, against 47 K for guessing, and by 267 K (50%; +255 K) in 8 of decomposition, or 126 K (24%; +37 K) with graphite, against 86 K. Temperatures outside 50 to 650 °C count as those ends, and without graphite 9 of the 15 precursors didn't decompose below 650 °C. Most of the processes that grew the metal burn the ligands of Ru, Rh or Ir, and none confirms the model's growth from a chloride, or of a silicide or an aluminide.", "Against the tabulated enthalpies of 26 whole reactions of 12 precursors (halides, carbonyls and RuO₄), for each molecule of precursor, the mean absolute error was 1.57 eV (47% of the mean size) in rev-vdW-DF2, 1.59 (47%) in r²SCAN+rVV10, 1.94 (57%) in optB88-vdW and 1.76 (52%) in RPBE. Every one was too far uphill in every method, so the methods' spread doesn't show this error. VASP repeated three of them in all but RPBE, and was a further 0.05 to 0.36 eV uphill (2% to 13% of the error). In rev-vdW-DF2, 93 differences between them of over 0.3 eV (5.1 on average) were 15% off, and 95% had the right sign. So rev-vdW-DF2 missed our pass mark (0.5 eV and 15%). For 3 that burn two precursors' ligands, the mean absolute error was 5.53 eV (8.9% of the mean size) in rev-vdW-DF2, 4.46 (7.1%) in r²SCAN+rVV10, 5.67 (9.1%) in optB88-vdW and 4.88 (7.8%) in RPBE. So rev-vdW-DF2 missed our pass mark (the same).", "Against 15 barriers of small molecules on Ru, Rh, Ir and NiAl, derived from measurements (three are those of functionals that match molecular beams, one of them RPBE), the mean absolute error was 0.41 eV (46% of the mean size) in rev-vdW-DF2, 0.50 (55%) in r²SCAN+rVV10, 0.35 (39%) in optB88-vdW and 0.16 (18%) in RPBE. On average rev-vdW-DF2 put the 7 from the gas 0.56 eV (77%) too low, the 5 splittings on the surface 0.29 eV (31%) too low and the 3 recombinations 0.28 eV (22%) too high. In rev-vdW-DF2, 29 differences between them of over 0.2 eV (0.87 on average) were 58% off, and 86% had the right sign. So rev-vdW-DF2 missed our pass mark (0.2 eV and 25%, with differences under 50% off and 85% right in sign). RPBE met it. Trends between faces are barely tested. No measured case had a halogen, a precursor or a large ligand, or was on Mo or a silicide.", "Against 9 binding energies of H, O and small molecules on Ru, Rh and Ir, derived from measurements, the mean absolute error was 0.33 eV (29% of the mean size) in rev-vdW-DF2, 0.49 (43%) in r²SCAN+rVV10, 0.33 (29%) in optB88-vdW and 0.29 (25%) in RPBE. In rev-vdW-DF2, all of them were too strong. RPBE's error is mostly that of NH₃ and two alkanes, which it binds too weakly or not at all. In rev-vdW-DF2, 7 differences between them of over 0.2 eV (0.61 on average) were 25% off, and 100% had the right sign. So rev-vdW-DF2 missed our pass mark (0.2 eV and 25%, with differences under 50% off and 85% right in sign). Trends between faces are barely tested. No measured case had a halogen, a precursor or a large ligand, or was on Mo or a compound."], "this_network": {"fragments": 50, "steps": {"with a saddle": 68, "with no saddle on their lowest proposed path": 3, "with an estimated top": 2, "dropped, since a fragment of theirs falls apart by itself": 1}, "layers": 11}, "how_steps_are_given": "Each functional's list is the reaction energy and the barrier (electronic, in eV), and log10 of the rate constant per second at 200, 300 and 400 °C. All are for the bare face, and count from reactants that lie apart, so crowding changes them. A rate is the constant times each reactant's coverage, and a landing's is for one site at its dose's pressure. The bonds and the prefactor are rev-vdW-DF2's, and the prefactor goes with the electronic barrier at 300 °C. The lists of fastest steps rank only scissions, chosen transfers and desorption, and not additions or most other reverse steps, which may be faster.", "cycle": {"simulation": "rev-vdW-DF2's at 50 °C", "outcome": "unlimited growth, with solid RuO2 favoured", "its last cycle's balance for each Ru atom, to two figures, without traces but with side reactions, which an endless supply of gas can make huge": "RuH2(PF3)4(g) + 2 O2(g) → Ru(s) + 4 POF3(g) + 0.96 H2(g) + 0.061 HF(g)", "route": "One closed route along that cycle's net flows, for one unit of Ru. Others run beside it, so its net reaction needn't be the balance. On balance this route takes up no NH3.", "net": {"reaction": "RuH2(PF3)4(g) + 2 O2(g) → Ru(s) + 4 POF3(g) + H2(g)", "electronic energy, and free energy at 200, 300 and 400 °C with each gas at 1 bar, in eV": {"rev-vdW-DF2": [-8.95, -10.09, -10.32, -10.53], "r²SCAN+rVV10": [-9.32, -10.46, -10.69, -10.9], "optB88-vdW": [-8.95, -10.09, -10.31, -10.53], "RPBE": [-8.63, -9.76, -9.99, -10.21]}, "agreement": "The functionals agree on the sign at 300 °C, where they differ by up to 0.70 eV, or 7% of its mean size.", "by_other_methods": {"about": "Enthalpy at 298 K, partly from measurement. The gases and the solid's free atoms are in each method, in Gaussians, with rev-vdW-DF2's vibrations. The atoms condense by their elements' measured enthalpies of sublimation (CRC Handbook, 2000), and a compound forms from its elements in rev-vdW-DF2. It has no spin–orbit coupling, whose lowering of a heavy atom would put deposition further downhill. No rate or simulation uses it. Against the tabulated enthalpies of 12 reductions of gaseous halides and oxides by H₂, the mean absolute error was 0.46 eV (20% of the mean size) in ωB97M-V, 0.55 (23%) in ωB97M(2) and 0.35 (15%) in CCSD(T). So ωB97M-V missed our pass mark (0.5 eV and 15%). On the 26 reactions by which the slabs' methods were checked, the mean absolute error was 0.72 eV (21% of the mean size) in ωB97M-V, 0.85 (25%) in ωB97M(2) and 0.32 (9.4%) in CCSD(T). On the 3 that burn ligands, the mean absolute error was 1.68 eV (2.7% of the mean size) in ωB97M-V, 1.68 (2.7%) in ωB97M(2) and 0.32 (2.1%) in CCSD(T) (on the 1 that gave a value). No scored case had Rh or Ir.", "enthalpy_at_25_°C_eV": {"CCSD(T)": -10.13, "ωB97M-V": -9.63, "ωB97M(2)": -9.26}}}, "doses": [{"dose": "RuH2(PF3)4", "sum": "RuH2(PF3)4(g) + 4 O* → Ru(s) + 4 POF3(g) + H2(g)", "steps": [{"step": "RuH2(PF3)4(g) → RuH2(PF3)4*", "rev-vdW-DF2": [-0.66, 0.0, 3.6, 3.5, 3.5], "r²SCAN+rVV10": [-1.07, 0.0, 3.6, 3.5, 3.5], "optB88-vdW": [-0.89, 0.0, 3.6, 3.5, 3.5], "RPBE": [0.8, 0.8, -10.3, -8.6, -7.4]}, {"step": "RuH2(PF3)4* + H* → RuH(PF3)4* + H2*", "note": "Its top isn't a converged saddle, but is held where a learned potential's was.", "rev-vdW-DF2": [-1.35, 0.0, 13.0, 13.1, 13.1], "r²SCAN+rVV10": [-1.73, 0.0, 13.0, 13.1, 13.1], "optB88-vdW": [-1.12, 0.0, 13.0, 13.1, 13.1], "RPBE": [-0.22, 0.59, 6.2, 7.3, 8.0], "log10_prefactor": 13.1}, {"step": "RuH(PF3)4* → RuH(PF3)3* + PF3*", "note": "Its top isn't a converged saddle, but is held where a learned potential's was.", "rev-vdW-DF2": [-1.35, 0.0, 13.0, 13.1, 13.1], "r²SCAN+rVV10": [-1.23, 0.0, 13.0, 13.1, 13.1], "optB88-vdW": [-1.4, 0.0, 13.0, 13.1, 13.1], "RPBE": [-2.05, 0.0, 13.0, 13.1, 13.1], "log10_prefactor": 13.1}, {"step": "RuH(PF3)3* → Ru(PF3)3* + H*", "rev-vdW-DF2": [-0.15, 0.12, 11.4, 11.6, 11.8], "r²SCAN+rVV10": [-0.17, 0.12, 11.4, 11.6, 11.8], "optB88-vdW": [-0.15, 0.12, 11.4, 11.6, 11.8], "RPBE": [-0.12, 0.19, 10.6, 11.0, 11.2], "bonds_at_the_saddle": "Ru–H 2.39 Å", "log10_prefactor": 12.7}, {"step": "Ru(PF3)3* → Ru(PF3)2* + PF3*", "rev-vdW-DF2": [-0.15, 0.42, 8.2, 8.9, 9.5], "r²SCAN+rVV10": [-0.29, 0.38, 8.6, 9.3, 9.8], "optB88-vdW": [-0.1, 0.4, 8.3, 9.0, 9.6], "RPBE": [0.03, 0.57, 6.5, 7.5, 8.3], "bonds_at_the_saddle": "Ru–P 3.30 Å", "log10_prefactor": 12.6}, {"step": "Ru(PF3)2* → Ru(PF3)* + PF3*", "rev-vdW-DF2": [-0.6, 8.4, 9.1, 9.6], "r²SCAN+rVV10": [-0.61, 0.47, 7.4, 8.3, 8.9], "optB88-vdW": [-0.58, 0.35, 8.8, 9.4, 9.9], "RPBE": [-0.52, 0.31, 9.1, 9.7, 10.1], "bonds_at_the_saddle": "Ru–P 3.33 Å", "log10_prefactor": 12.5}, {"step": "Ru(PF3)* → Ru* + PF3*", "rev-vdW-DF2": [-0.04, 0.44, 8.1, 8.9, 9.5], "r²SCAN+rVV10": [0.0, 0.52, 7.3, 8.3, 8.9], "optB88-vdW": [-0.04, 0.46, 7.9, 8.8, 9.4], "RPBE": [-0.13, 0.47, 7.9, 8.7, 9.3], "bonds_at_the_saddle": "Ru–F 3.34 Å", "log10_prefactor": 12.8}, {"step": "PF3* + O* → POF3*", "times": "4", "rev-vdW-DF2": [1.16, 1.16, 0.2, 2.4, 3.9], "r²SCAN+rVV10": [1.25, 1.28, -1.0, 1.4, 3.1], "optB88-vdW": [1.15, 1.15, 0.4, 2.5, 4.0], "RPBE": [1.19, 1.2, -0.1, 2.1, 3.7], "bonds_at_the_saddle": "O–P 1.96 Å", "log10_prefactor": 12.6}, {"step": "POF3* → POF3(g)", "times": "4", "rev-vdW-DF2": [0.94, 0.94, 6.8, 8.4, 9.5], "r²SCAN+rVV10": [1.06, 1.06, 5.5, 7.4, 8.6], "optB88-vdW": [0.96, 0.96, 6.6, 8.3, 9.4], "RPBE": [-0.01, 0.0, 13.0, 13.1, 13.1], "log10_prefactor": 16.7}, {"step": "H2* → H2(g)", "rev-vdW-DF2": [0.52, 0.52, 9.1, 9.9, 10.5], "r²SCAN+rVV10": [0.69, 0.69, 7.3, 8.5, 9.3], "optB88-vdW": [0.44, 0.44, 9.9, 10.6, 11.1], "RPBE": [0.28, 0.28, 11.6, 12.0, 12.3], "log10_prefactor": 14.5}, {"step": "Ru* → Ru(s)", "reaction_energy_eV": {"rev-vdW-DF2": -1.34, "r²SCAN+rVV10": -1.37, "optB88-vdW": -1.26, "RPBE": -1.24}}]}, {"dose": "O2", "sum": "2 O2(g) → 4 O*", "steps": [{"step": "O2(g) → O2*", "times": "2", "rev-vdW-DF2": [-1.0, 0.0, 5.2, 5.1, 5.1], "r²SCAN+rVV10": [-0.82, 0.0, 5.2, 5.1, 5.1], "optB88-vdW": [-1.02, 0.0, 5.2, 5.1, 5.1], "RPBE": [-0.36, 0.0, 5.2, 5.0, 4.7]}, {"step": "O2* → 2 O*, with no saddle by assumption", "times": "2", "note": "Many starts of O2* fell apart as they relaxed on the learned potential PET-MAD, so the simulation lets it split and rejoin with no saddle, beside any path that has one. DFT didn't test that.", "reaction_energy_eV": {"rev-vdW-DF2": -5.12, "r²SCAN+rVV10": -5.59, "optB88-vdW": -5.11, "RPBE": -4.73}}]}]}, "competing_reactions": {"fastest_steps_of_each_reactant_and_ligand": {"RuH2(PF3)4*": [{"step": "RuH2(PF3)4* → RuH(PF3)4* + H*", "rev-vdW-DF2": [-2.07, 0.0, 13.0, 13.1, 13.1], "r²SCAN+rVV10": [-2.5, 0.0, 13.0, 13.1, 13.1], "optB88-vdW": [-1.78, 0.0, 13.0, 13.1, 13.1], "RPBE": [-0.87, 0.0, 12.3, 12.1, 11.9], "bonds_at_the_saddle": "Ru–H 2.78 Å", "log10_prefactor": 13.1}, {"step": "RuH2(PF3)4* → RuH2(PF3)3* + PF3*", "note": "Its lowest proposed path had no saddle. Any further barrier is the height of a pose on that path over the lowest one. In DFT further bonds parted beyond its top.", "rev-vdW-DF2": [-3.24, 0.0, 13.0, 13.1, 13.1], "r²SCAN+rVV10": [-3.52, 0.0, 13.0, 13.1, 13.1], "optB88-vdW": [-3.0, 0.0, 13.0, 13.1, 13.1], "RPBE": [-2.78, 0.0, 13.0, 13.1, 13.1], "log10_prefactor": 13.1}, {"step": "RuH2(PF3)4* + H* → RuH(PF3)4* + H2*", "values": "as above"}, {"step": "RuH2(PF3)4* → RuH2(PF3)4(g)", "rev-vdW-DF2": [0.66, 0.66, 11.3, 12.4, 13.1], "r²SCAN+rVV10": [1.07, 1.07, 7.0, 8.8, 10.1], "optB88-vdW": [0.89, 0.89, 8.9, 10.4, 11.4], "RPBE": [-0.8, 0.0, 13.0, 13.1, 13.1], "log10_prefactor": 18.2}], "O2*": [{"step": "O2* → 2 O*", "note": "Its lowest proposed path had no saddle. Any further barrier is the height of a pose on that path over the lowest one.", "rev-vdW-DF2": [-5.12, 0.0, 13.0, 13.1, 13.1], "r²SCAN+rVV10": [-5.59, 0.0, 13.0, 13.1, 13.1], "optB88-vdW": [-5.11, 0.0, 13.0, 13.1, 13.1], "RPBE": [-4.73, 0.0, 13.0, 13.1, 13.1], "log10_prefactor": 13.1}, {"step": "O2* → O2(g)", "rev-vdW-DF2": [1.0, 1.0, 5.8, 7.5, 8.7], "r²SCAN+rVV10": [0.82, 0.82, 7.7, 9.1, 10.1], "optB88-vdW": [1.02, 1.02, 5.5, 7.3, 8.5], "RPBE": [0.36, 0.36, 12.6, 13.1, 13.1], "log10_prefactor": 16.3}], "NH3*": [{"step": "NH3* + F* → NH2* + HF*", "rev-vdW-DF2": [0.61, 0.82, 4.4, 5.7, 6.7], "r²SCAN+rVV10": [0.71, 0.87, 3.8, 5.3, 6.2], "optB88-vdW": [0.66, 0.85, 4.0, 5.4, 6.4], "RPBE": [0.56, 0.83, 4.3, 5.7, 6.6], "bonds_at_the_saddle": "N–H 1.57 Å, H–F 1.03 Å", "log10_prefactor": 12.9}, {"step": "NH3* → NH3(g)", "rev-vdW-DF2": [1.19, 1.19, 3.7, 5.6, 7.0], "r²SCAN+rVV10": [1.3, 1.3, 2.4, 4.6, 6.1], "optB88-vdW": [1.17, 1.17, 3.9, 5.8, 7.2], "RPBE": [0.64, 0.64, 9.5, 10.4, 11.1], "log10_prefactor": 16.1}, {"step": "NH3* + O* → NH2* + OH*", "rev-vdW-DF2": [0.55, 1.15, 1.0, 3.0, 4.4], "r²SCAN+rVV10": [0.57, 1.22, 0.3, 2.4, 3.9], "optB88-vdW": [0.58, 1.14, 1.1, 3.1, 4.5], "RPBE": [0.66, 1.13, 1.2, 3.2, 4.6], "bonds_at_the_saddle": "N–H 2.07 Å, H–O 0.99 Å", "log10_prefactor": 13.1}, {"step": "NH3* → NH2* + H*", "rev-vdW-DF2": [-0.18, 1.21, 1.0, 3.0, 4.4], "r²SCAN+rVV10": [-0.24, 1.24, 0.7, 2.8, 4.2], "optB88-vdW": [-0.12, 1.27, 0.4, 2.5, 3.9], "RPBE": [-0.01, 1.36, -0.6, 1.7, 3.2], "bonds_at_the_saddle": "N–H 1.42 Å", "log10_prefactor": 13.7}], "PF3*": [{"step": "PF3* → PF2* + F*", "rev-vdW-DF2": [-0.05, 0.91, 3.2, 4.9, 6.1], "r²SCAN+rVV10": [-0.09, 0.92, 3.1, 4.8, 5.9], "optB88-vdW": [-0.01, 0.94, 2.9, 4.6, 5.8], "RPBE": [0.13, 1.07, 1.5, 3.5, 4.9], "bonds_at_the_saddle": "F–P 2.11 Å", "log10_prefactor": 12.9}, {"step": "PF3* → PF3(g)", "rev-vdW-DF2": [1.81, 1.81, -1.8, 1.3, 3.5], "r²SCAN+rVV10": [2.24, 2.24, -6.4, -2.5, 0.3], "optB88-vdW": [1.8, 1.8, -1.7, 1.5, 3.6], "RPBE": [1.21, 1.21, 4.6, 6.6, 8.0], "log10_prefactor": 17.2}]}, "the_precursor_alone": {"about": "One dose and purge of the precursor on the clean face at 400 °C, in rev-vdW-DF2's simulation.", "gases_given_off_less_taken_up_per_nm2": {"PF3(g)": 27, "HF(g)": 16, "RuH2(PF3)4(g)": -8.2, "H2(g)": 0.45}, "left_on_each_nm2": {"PF*": 3.3, "P*": 3.0}, "one_of_its_routes": "RuH2(PF3)4(g) → Ru(s) + 10/3 PF3(g) + 2 HF(g) + 2/3 P*", "steps": [{"step": "RuH2(PF3)4(g) → RuH2(PF3)4*", "values": "as above"}, {"step": "RuH2(PF3)4* → RuH(PF3)4* + H*", "values": "as above"}, {"step": "RuH(PF3)4* → RuH(PF3)3* + PF3*", "values": "as above"}, {"step": "RuH(PF3)3* → Ru(PF3)3* + H*", "values": "as above"}, {"step": "Ru(PF3)3* → Ru(PF3)2* + PF3*", "values": "as above"}, {"step": "Ru(PF3)2* → Ru(PF3)* + PF3*", "values": "as above"}, {"step": "Ru(PF3)* → Ru* + PF3*", "values": "as above"}, {"step": "PF3* → PF2* + F*", "times": "2/3", "values": "as above"}, {"step": "PF3* → PF3(g)", "times": "10/3", "values": "as above"}, {"step": "PF2* → PF* + F*", "times": "2/3", "rev-vdW-DF2": [-0.2, 0.62, 6.5, 7.6, 8.4], "r²SCAN+rVV10": [-0.28, 0.7, 5.6, 6.9, 7.8], "optB88-vdW": [-0.19, 0.62, 6.5, 7.7, 8.5], "RPBE": [-0.06, 0.73, 5.4, 6.7, 7.6], "bonds_at_the_saddle": "P–F 2.14 Å", "log10_prefactor": 13.1}, {"step": "PF* → F* + P*", "times": "2/3", "rev-vdW-DF2": [0.04, 0.87, 4.0, 5.6, 6.7], "r²SCAN+rVV10": [-0.04, 0.96, 3.0, 4.8, 6.0], "optB88-vdW": [-0.01, 0.82, 4.6, 6.1, 7.1], "RPBE": [0.21, 0.98, 2.9, 4.7, 5.9], "bonds_at_the_saddle": "F–P 2.16 Å", "log10_prefactor": 13.3}, {"step": "F* + H* → HF*", "times": "2", "rev-vdW-DF2": [0.79, 1.14, 1.8, 3.9, 5.3], "r²SCAN+rVV10": [0.95, 1.31, 0.1, 2.4, 4.1], "optB88-vdW": [0.78, 1.16, 1.6, 3.7, 5.2], "RPBE": [0.57, 1.05, 2.9, 4.7, 6.1], "bonds_at_the_saddle": "F–H 1.29 Å", "log10_prefactor": 13.9}, {"step": "HF* → HF(g)", "times": "2", "rev-vdW-DF2": [0.22, 0.22, 11.9, 12.2, 12.3], "r²SCAN+rVV10": [0.33, 0.33, 10.7, 11.2, 11.5], "optB88-vdW": [0.23, 0.23, 11.7, 12.0, 12.2], "RPBE": [-0.04, 0.0, 13.0, 13.1, 13.1], "log10_prefactor": 14.1}, {"step": "Ru* → Ru(s)", "values": "as above"}]}, "by_thermodynamics": {"about": "Each reactant's most favourable overall reaction by itself or with the film, whatever its rate, among the calculated solids and this network's gases, by rev-vdW-DF2's free energy at 300 °C.", "RuH2(PF3)4": {"reaction": "1/3 Ru(s) + RuH2(PF3)4(g) → 2/3 Ru2P(s) + 10/3 PF3(g) + 2 HF(g)", "electronic energy, and free energy at 200, 300 and 400 °C with each gas at 1 bar, in eV": {"rev-vdW-DF2": [2.17, -1.15, -1.81, -2.45], "r²SCAN+rVV10": [3.14, -0.18, -0.83, -1.48], "optB88-vdW": [2.32, -1.0, -1.65, -2.3], "RPBE": [1.67, -1.65, -2.3, -2.95]}, "agreement": "The functionals agree on the sign at 300 °C, where they differ by up to 1.47 eV, or 89% of its mean size."}, "O2": {"reaction": "Ru(s) + O2(g) → RuO2(s)", "electronic energy, and free energy at 200, 300 and 400 °C with each gas at 1 bar, in eV": {"rev-vdW-DF2": [-3.52, -2.56, -2.37, -2.18], "r²SCAN+rVV10": [-3.73, -2.77, -2.58, -2.4], "optB88-vdW": [-3.79, -2.83, -2.64, -2.45], "RPBE": [-2.5, -1.54, -1.35, -1.16]}, "agreement": "The functionals agree on the sign at 300 °C, where they differ by up to 1.29 eV, or 58% of its mean size."}, "NH3": {"reaction": "NH3(g) → 3/2 H2(g) + 1/2 N2(g)", "electronic energy, and free energy at 200, 300 and 400 °C with each gas at 1 bar, in eV": {"rev-vdW-DF2": [0.84, -0.01, -0.12, -0.24], "r²SCAN+rVV10": [0.99, 0.14, 0.03, -0.09], "optB88-vdW": [0.77, -0.08, -0.19, -0.31], "RPBE": [0.8, -0.05, -0.16, -0.28]}, "agreement": "The functionals disagree on the sign at 300 °C, where they differ by up to 0.22 eV, or 176% of its mean size."}}, "decomposition_in_the_gas": {"method": "Single points in Gaussian bases in our DFT code, on PBE0-D3(BJ) structures, for the single steps that a search with the learned potential OrbMol-v2 found likeliest. Saddles have transition-state theory's rates, and bonds that break without one a ceiling, from rejoining at every collision. The rates are for 10 Pa of the vapour in 100 Pa of N2, and are forward ones alone, so less is lost where the products rejoin. Surfaces, chains and routes of several steps aren't counted, and can be far faster. Against 5 measured rates of silanes' and aluminium alkyls' eliminations at high pressure, the rates were off by a mean factor of 18.1 in ωB97M-V, 19.8 in PBE0-D3(BJ) and 86.0 in r²SCAN-D4. As free-energy barriers, in ωB97M-V, 8 differences between them of over 0.2 eV (0.68 on average) were 29% off, and 100% had the right sign. So ωB97M-V missed our pass mark (tenfold, with differences under 50% off and 85% right in sign). No transition metal's rate was checked, nor the slowing at low pressure. These rates aren't in the simulation.", "RuH2(PF3)4": {"fastest_at_400_°C": "RuH2(PF3)4 → RuH2(PF3)3 + PF3", "log10 of a ceiling on the calculated channels' forward rate per second at 200, 300 and 400 °C": {"ωB97M-V": [-0.7, 2.8, 5.2], "PBE0-D3(BJ)": [-0.5, 2.6, 4.9], "r²SCAN-D4": [-0.1, 2.9, 5.0], "ωB97M(2)": [-1.4, 1.9, 4.3], "CCSD(T)": [-1.1, 2.2, 4.7]}}, "O2": {"fastest_at_400_°C": "O2 → 2 O", "log10 of a ceiling on the calculated channels' forward rate per second at 200, 300 and 400 °C": {"ωB97M-V": [-48.3, -38.7, -32.0], "PBE0-D3(BJ)": [-49.1, -39.4, -32.5], "r²SCAN-D4": [-51.4, -41.2, -34.1], "ωB97M(2)": [-47.9, -38.4, -31.7], "CCSD(T)": [-45.8, -36.6, -30.2]}}, "NH3": {"fastest_at_400_°C": "NH3 → NH2 + H", "log10 of a ceiling on the calculated channels' forward rate per second at 200, 300 and 400 °C": {"ωB97M-V": [-38.2, -29.6, -23.6], "PBE0-D3(BJ)": [-36.8, -28.6, -22.7], "r²SCAN-D4": [-36.3, -28.1, -22.3], "ωB97M(2)": [-38.4, -29.8, -23.8], "CCSD(T)": [-37.9, -29.4, -23.5]}}}}, "simulated_growth": {"about": "Simulated every 25 °C. Growth is the metal's atoms a nm² in the last cycle, and counts from 0.15. It's unlimited, as in chemical vapour deposition, if it's over 30 or if a dose of the precursor by itself still deposits over a quarter as much after 200 to 1,900 s of it, on the shared steps, which lack any traps or routes that this cycle's add. That deposit may then still be changing, by tenfold or more. What one reactant deposits otherwise is named at about that share, and etching is a net loss of the metal. Such rates assume an endless supply of gas. Self-limited growth needn't be saturated, since the cycle may clear the residues that stop a reactant by itself. A window is where growth is self-limited, the metal's share of the deposit is within 9 at.% of the film's, the precursor doesn't go on depositing with its residues, and no foreign solid is named. One is named only if it's favoured at the end of every dose (in unlimited growth, of the precursor's), among the elements and the incomplete set of compounds, nearly all binary, that were calculated. The face also has to hold over one atom a nm² of each of its foreign elements, even if only in whole ligands, so a solid may be favoured within a window too. Of several, the one that gains most for each of its atoms is named, though another may be more stable. Where the cycles swing, and no solid passes that test in all of them, one that passes it in over half of them is named. All four functionals put every checked deposition from a halide, a carbonyl or RuO4 too far uphill, by about half of its enthalpy's mean size, so a lack of growth, or etching, may be false even where they agree.", "doubt": "RuO2 leaves as fast as its vapour pressure in the model allows at 500 °C in RPBE. That rate is an upper bound, and the pressure can be several powers of ten off, so any etching, onset or end of growth there is unsure. Growth counts as self-limited at 175 to 200 °C in optB88-vdW, though it's unlimited at a lower temperature. Only thresholds tell the two apart, so it may still rise in step with the dose. At 250 °C in optB88-vdW the cycles don't settle, but swing, and their mean is given. Such swings need the model's uniform layer, and may not be real. Up to 400 °C the film is etched as RuO4 in only some functionals (350 to 400 °C in RPBE), so that may be their error.", "rev-vdW-DF2": {"outcomes": {"50 to 200 °C": "unlimited growth, with solid RuO2 favoured", "225 to 500 °C": "no growth of Ru, with solid RuO2 favoured", "525 °C": "no growth of Ru", "550 to 600 °C": "etching", "625 °C": "no growth of Ru", "650 °C": "unlimited growth"}, "°C": [100, 150, 200, 250, 300, 350, 400], "Ru in a cycle": [0.31, 0.47, 0, 0, 0, 0], "Ru from the precursor alone": [0.27, 0.31, 0.28, 0.34, 0.41, 0.49, 0.59], "still_changing_in_the_last_cycle": "175 to 225 and 575 to 625 °C", "earlier_cycles_that_did_grow_where_the_last_doesn't,_if_ten_or_more": {"225 °C": 85, "250 °C": 35, "275 °C": 16}}, "r²SCAN+rVV10": {"outcomes": {"50 to 75 °C": "unlimited growth", "100 °C": "unlimited growth, with solid RuO2 favoured", "125 to 200 °C": "unlimited growth", "225 °C": "unlimited growth, with solid RuO2 favoured", "250 to 350 °C": "no growth of Ru, with solid RuO2 favoured", "375 to 575 °C": "no growth of Ru, with solid RuO2 favoured; the precursor by itself deposits more if its residues can form Ru2P", "600 °C": "etching, with solid RuO2 favoured; the precursor by itself deposits more if its residues can form Ru2P", "625 to 650 °C": "etching; the precursor by itself deposits more if its residues can form Ru2P"}, "°C": [100, 150, 200, 250, 300, 350, 400], "Ru in a cycle": [0.51, 0.66, 0.6, 0.023, 0, 0, 0], "Ru from the precursor alone": [0.29, 0.25, 0.3, 0.35, 0.43, 0.5, 0.47], "the same if its residues can form solids": [0.29, 0.25, 0.3, 0.35, 0.43, 0.52, 0.78], "still_changing_in_the_last_cycle": "75 to 100 and 200 to 250 °C", "earlier_cycles_that_did_grow_where_the_last_doesn't,_if_ten_or_more": {"250 °C": 61, "275 °C": 33, "300 °C": 16}}, "optB88-vdW": {"outcomes": {"50 to 125 °C": "unlimited growth, with solid RuO2 favoured", "150 °C": "unlimited growth", "175 to 200 °C": "self-limited growth", "225 to 250 °C": "no growth of Ru, with solid RuP3 favoured", "275 to 475 °C": "no growth of Ru, with solid RuO2 favoured", "500 to 550 °C": "etching, with solid RuO2 favoured", "575 to 600 °C": "etching", "625 °C": "no growth of Ru", "650 °C": "unlimited growth"}, "°C": [100, 150, 200, 250, 300, 350, 400], "Ru in a cycle": [0.62, 1.2, 2.4, 0.13, 0, 0, 0], "Ru from the precursor alone": [0.34, 0.36, 0.31, 0.35, 0.43, 0.44, 0.36], "still_changing_in_the_last_cycle": "75 to 100, 150 to 200 and 575 to 625 °C", "earlier_cycles_that_did_grow_where_the_last_doesn't,_if_ten_or_more": {"275 °C": 44, "300 °C": 23, "325 °C": 14, "350 °C": 10}, "where_the_layer_swings_from_cycle_to_cycle_so_that_the_last_ones'_mean_is_given": "250 °C"}, "RPBE": {"outcomes": {"50 to 300 °C": "no growth of Ru, with solid RuO2 favoured", "325 to 650 °C": "etching"}, "°C": [100, 150, 200, 250, 300, 350, 400], "Ru in a cycle": [0, 0, 0, 0, -0.0096, -1.1, -1.2], "Ru from the precursor alone": [0, 0, 0, 0, 0, 0, 0], "at_300_°C_where_the_cycles_give_no_growth": {"left_on_each_nm2": {"O*": 14}}}, "rev-vdW-DF2, if every adsorbate crowds every other": {"50 to 500 °C": "no growth of Ru, with solid RuO2 favoured", "525 to 600 °C": "no growth of Ru", "625 to 650 °C": "unlimited growth"}}, "one_simulated_cycle": {"about": "Cycle 100 of rev-vdW-DF2's simulation at 50 °C, on each nm². Only the largest amounts are given.", "doses": [{"dose": "RuH2(PF3)4", "gases_given_off_less_taken_up": {"POF3(g)": 1.1, "RuH2(PF3)4(g)": -0.28, "H2(g)": 0.056, "HF(g)": 0.0067}, "left_after_its_purge": {"O*": 15, "PF2O*": 5.2, "H*": 4.6, "F*": 0.35}}, {"dose": "O2", "gases_given_off_less_taken_up": {"O2(g)": -0.56, "H2(g)": 0.11, "HF(g)": 0.005}, "left_after_its_purge": {"O*": 16, "PF2O*": 5.2, "H*": 4.3, "F*": 0.35}}, {"dose": "NH3", "gases_given_off_less_taken_up": {"H2(g)": 0.099, "HF(g)": 0.0053}, "left_after_its_purge": {"O*": 16, "PF2O*": 5.2, "H*": 4.1, "F*": 0.35}}], "atoms_still_piling_up_in_each_cycle": {"O": 0.0071, "P": 0.0071}}, "simulated_window_up_to_400_°C": {"rev-vdW-DF2": "none", "r²SCAN+rVV10": "none", "optB88-vdW": "175 to 200 °C", "RPBE": "none", "agreement": "The functionals disagree on whether there is one.", "rev-vdW-DF2, if every adsorbate crowds every other": "none"}}